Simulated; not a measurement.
{"step": "Al(CH3)2Cl* → Al(CH3)Cl* + CH3*", "face": "IrAl(110)", "about": "Part of a network of reactions for the thermal atomic layer deposition of IrAl on itself. The slab was cut from the crystal at rev-vdW-DF2's lattice (a = 3.006 Å), and is 6.5 Å thick, with its lowest 50% of atoms held and Al and Ir outermost. In rev-vdW-DF2 it had the lowest surface energy, by only 1 to 3%, of 8 endings of 5 low-index faces that aren't polar, each in its smallest cell, at chemical potentials midway between those of the film's equilibria with its two neighbouring solids. In rev-vdW-DF2's tests of this slab with Cl, CO and an adatom, a finer k-mesh than the energies' moved an energy of adsorption by up to 0.04 eV (2.2%), a wider cell (where the site was the same) by 0.02 eV (1.0%), and more held layers by 0.08 eV (4.1%), where the percentages are of those energies' mean size.", "method": "Plane-wave PAW DFT in our DFT code. rev-vdW-DF2 made the structures and vibrations, from starts that learned potentials proposed, and r²SCAN+rVV10, optB88-vdW and RPBE are single points on those structures. optB88-vdW is close kin to rev-vdW-DF2, so their agreement shows little, and RPBE has no dispersion, so it binds large fragments too weakly. A star marks what is adsorbed. Each fragment is alone in its cell on a clean face, where a film that grows is crowded and rough. Energies are electronic, with no zero-point energy unless they say so. The slab is Al32Ir32, with its lowest 32 atoms held, in a cell of 1.02 nm² by 25 Å, with a dipole correction. Its k-mesh is 2×2 shifted for structures and 3×3 for energies, which are extrapolated from a Gaussian smearing of 0.2 eV. Each energy had a search for lower electronic states. rev-vdW-DF2's also tested for a magnet, and the other methods have spin only where it found one. Wavenumbers are with the slab held still, so by the reduced mass the stretch of a bond to one of its atoms is too low, by up to about half where that atom is much the lighter. Reactants and products are each at their lowest found, and apart, from runs that aren't among those timed here. For a metal complex that any cycle doses, a whole silane, H2, O2, O3 and N2O, that is only among the forms in which it lands from the gas. Free molecules and solids were relaxed in rev-vdW-DF2 too, in cells and meshes of their own, and each method has one cutoff for them and the slab. Atoms count as bonded within 1.22 times the sum of their covalent radii plus 0.1 Å, and hollows of different stacking aren't told apart.", "search": "The learned potential PET-MAD began 18 scans and 40 guesses with the bonds half made, and refined the lowest, which it also tried at 24 other places. Another learned potential climbed from 32 copies of the lowest tops. DFT tried 2 of the lowest paths, and a lower one may exist. Moves between sites and conformers are taken to be faster than the step. One calculator jumped between all these structures, which is the likely cause of any warning on its trajectory's energy.", "known_errors": ["Against 15 barriers of small molecules on Ru, Rh, Ir and NiAl, derived from measurements (three are those of functionals that match molecular beams, one of them RPBE), the mean absolute error was 0.41 eV (46% of the mean size) in rev-vdW-DF2, 0.50 (55%) in r²SCAN+rVV10, 0.35 (39%) in optB88-vdW and 0.16 (18%) in RPBE. On average rev-vdW-DF2 put the 7 from the gas 0.56 eV (77%) too low, the 5 splittings on the surface 0.29 eV (31%) too low and the 3 recombinations 0.28 eV (22%) too high. In rev-vdW-DF2, 29 differences between them of over 0.2 eV (0.87 on average) were 58% off, and 86% had the right sign. So rev-vdW-DF2 missed our pass mark (0.2 eV and 25%, with differences under 50% off and 85% right in sign). RPBE met it. Trends between faces are barely tested. No measured case had a halogen, a precursor or a large ligand, or was on Mo or a silicide.", "In all 26 whole reactions that were checked against tabulated enthalpies (of metal halides, carbonyls and RuO₄), all four methods put the way from the gaseous precursor to the film too far uphill, by a mean 1.6 to 1.9 eV a molecule (47% to 57% of the mean size). Their spread doesn't show this error, and how it's shared among the steps is unknown.", "A random 162 steps were searched again on PET-MAD alone, about three times as hard and from another seed. In rev-vdW-DF2 its top was over 0.1 eV lower (about 14% of a typical barrier) in 24, and that much higher in 11. Only 10 of the lower ones were converged saddles that lead to the products, and those were at most 0.5 eV lower.", "As a test of the program alone, VASP made r²SCAN+rVV10 single points on the same structures for 1099 steps of smaller fragments without spin. Its barriers differed from our DFT code's by a mean 0.004 eV (0.6% of their mean size), and by at most 0.03."], "outcome": "On the lowest proposed path DFT couldn't converge this step's saddle, so the barrier is only an estimate, which may be too high or too low. The top is no stationary point: DFT relaxed it with its reacting coordinates held where PET-MAD's path was highest, and with springs on any other bond within the adsorbate that was about to part. ", "reaction_energy_eV": {"rev-vdW-DF2": -0.21, "r²SCAN+rVV10": -0.16, "optB88-vdW": -0.23, "RPBE": -0.32, "range": "0.16 eV, 70% of their mean size (0.07 eV without RPBE)", "signs": "agree"}, "in_rev-vdW-DF2": {"apart": {"Al(CH3)2Cl*": "Al to 2 Al and 2 Ir; C to 1 Ir; Cl to 1 Al", "Al(CH3)Cl*": "Al to 2 Al and 2 Ir; Cl to 1 Al", "CH3*": "C to 1 Ir"}, "at_the_top": {"bonds_to_the_slab_Å": {"Al1–Ir(s)": [2.41], "C2–Ir(s)": [2.18]}, "own_bonds_Å": {"Al1–C6": 1.96, "Al1–Cl10": 2.18}, "bader_charge_e": 0.37, "bader_charges_e": {"Al1": 2.12, "C2": -0.16, "C6": -0.73, "Cl10": -0.82}, "work_function_eV": {"clean": 5.22, "with_it": 5.25}, "d_band_centre_of_the_bonded_atoms_when_clean_eV": -1.69, "largest_move_of_a_slab_atom_Å": 0.16, "wavenumbers_cm-1": "147i 17i 23 43 57 83 104 141 148 158 257 426 439 610 636 673 731 762 1172 1211 1387 1388 1394 1398 2921 2930 2979 3001 3011 3022"}}, "run_times": ["a search for a fragment's poses with the learned potential PET-MAD (74 atoms): 494 s on 16 vCPUs (AMD EPYC).", "a search for a step's saddles with the learned potential PET-MAD (74 atoms): 607 s on 16 vCPUs (Intel Xeon).", "rev-vdW-DF2 search for a saddle and its ends in our DFT code, with the learned potential PET-MAD choosing the steps, 2 runs (74 atoms): 69 to 1,247 s each on 16 vCPUs (AMD EPYC).", "rev-vdW-DF2 relaxation of a slab in our DFT code (64 atoms): 18 s on 16 vCPUs (AMD EPYC).", "rev-vdW-DF2 single point on a slab in our DFT code, with a search for lower electronic states, 3 runs (64 to 74 atoms): 13 to 214 s each on 16 vCPUs (AMD EPYC).", "r²SCAN+rVV10 single point on a slab in our DFT code, with a search for lower electronic states, 2 runs (64 to 74 atoms): 79 to 110 s each on 16 vCPUs (AMD EPYC).", "optB88-vdW single point on a slab in our DFT code, with a search for lower electronic states, 2 runs (64 to 74 atoms): 30 to 83 s each on 16 vCPUs (AMD EPYC, Intel Xeon).", "RPBE single point on a slab in our DFT code, with a search for lower electronic states, 2 runs (64 to 74 atoms): 19 to 55 s each on 16 vCPUs (AMD EPYC, Intel Xeon).", "searches for saddles and their ends with a learned potential, and not DFT (74 atoms): 7 s on one shared H100.", "rev-vdW-DF2 force constants of an adsorbate by finite differences in our DFT code, 2 runs (74 atoms): 286 to 474 s each on 16 vCPUs (AMD EPYC, Intel Xeon)."]}